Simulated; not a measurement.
{"formula": "AuAsOS", "space_group": "P2_1", "property": "point defect", "of": {"defect": "N on O's site", "site": ["O", "2a", 0.2971, 0.6286, 0.6151]}, "method": {"name": "r²SCAN supercell at one k-point, searched from several starting structures in PBEsol, relaxed in VASP, given its energies by single points in our DFT code, corrected for its size, and set against HSE06's band edges", "program": "VASP 6.6.1 for the supercells' structures, with our DFT code for their energies, our DFT code for the band edges and the permittivity, and pydefect 0.10.1 for the correction", "known_error": "Twenty-four acceptors' levels were 0.26 eV from measured ones on average, and mostly too deep, and localised holes were up to 0.8 eV too deep; formation energies were 0.5 eV off for Schottky and Frenkel pairs, nearly all in halides, and a like calculation of neutral oxygen vacancies was 0.8 eV off. All those tests but the oxygen vacancies' had VASP's energies for the supercells, and not our DFT code's. The cells weren't relaxed again in our DFT code, which would usually change the energies only slightly."}, "notes": ["Charges from +1 to −1 were calculated, in a supercell of 64 atoms whose images lie 11.3 Å apart. There, at one mean-value k-point, away from Γ, VASP relaxed eleven defect structures with PBEsol, and then, with r²SCAN, the best at each charge that the defect held. A relaxation stops, often at its first step in the second functional, once it is predicted to gain under 4 meV more in the first or 8 meV in the second, and that gain is counted. One that runs out of steps may have up to 50 meV left. The size correction (after Kumagai and Oba) uses a static permittivity of 6.1 to 8.6 by axis. Of two sites it is on the one that is lowest at a charge of −1, by 0.18 eV in PBEsol. Its other charges were started only there, and on another site its levels may differ.", "The remaining notes are on the crystal's structure and ground state.", "In our tests on compounds of Rh, Ir, Pd, Pt or Au with oxygen or a halogen, the gap in r²SCAN was typically 30 to 50% narrower than HSE06's, which may itself be too wide.", "With spin–orbit coupling a gap in r²SCAN is usually too narrow, so it needn't be nearer the real one than the gap without."], "caution": "Some of these results are doubtful; see the notes after them.", "structure": {"cell": {"a": 6.607, "b": 4.559, "c": 12.325, "beta": 98.16}, "sites": [["Au", "2a", 0.0544, 0, 0.1866], ["Au", "2a", 0.3406, 0.2102, -0.0003], ["As", "2a", 0.0335, 0.7502, 0.5926], ["As", "2a", 0.452, 0.3899, 0.7046], ["O", "2a", 0.0804, -0.077, 0.466], ["O", "2a", 0.2971, 0.6286, 0.6151], ["S", "2a", 0.2229, 0.2003, 0.8141], ["S", "2a", 0.3598, 0.2465, 0.1874]], "relaxed_in": "r²SCAN", "starting_structure": "a calculated one from the Open Quantum Materials Database"}, "values": {"host_band_gap_eV": 2.87, "stable_charges": null, "transition_levels": [{"charges": "0/-1", "above_valence_band_eV": null, "below_conduction_band_eV": null}], "formation_energy_with_fermi_level_at_valence_band_top_eV": {"0": 2.83, "-1": 3.85}, "formation_energy_with_fermi_level_in_mid_gap_eV": 2.41, "growth_for_these_energies": {"favours_the_defect": "most", "chemical_potentials_from_elements_at_0_K_eV": {"N": -1.03, "O": -1.95}, "in_equilibrium_with": ["the phases into which the crystal would decompose, in its place", "N₂ gas at 1000 K and 1 bar", "solid As₂O₃ from the Materials Project", "solid AuS from our own calculations", "solid Au₂AsS₂ from our own calculations"]}, "unpaired_electrons": {"0": 1, "-1": 0}}, "ground_state": {"method": "r²SCAN", "program": "our DFT code", "energy_above_hull_meV_per_atom": 65, "magnetic_order": "none"}, "notes_on_the_results": {"notes": ["Aligned by the mean electrostatic potential, HSE06's valence-band top lies 0.32 eV below r²SCAN's, and its conduction-band bottom 0.25 eV above r²SCAN's, whose gap is 2.29 eV with the supercell's settings. These values leave out spin–orbit coupling, which narrows the ground state's gap by 0.14 eV. Unless it is said below, a deep level stays put while those edges move, so its depth changes by that edge's shift.", "The formation energies and levels are from single points in our DFT code with r²SCAN, at the same k-point, on the structures that VASP relaxed: the perfect cell's and the defect's at charges of +1, 0 and −1, and also as the trapped hole distorts it. The elements' energies are our DFT code's too, as the chemical potentials are. The structures, the spins, the orbitals that decide which states count and the relaxation that follows a capture are VASP's. So are r²SCAN's own gap and band edges above.", "At the level (0/−1) the hole is localised on and around one N (one with 2 As neighbours). Its energy is taken from the orbital that it empties, in the distorted cell with that orbital filled, since r²SCAN would spread it out, and moves with the valence-band top from r²SCAN to HSE06. In our tests holes that spread this far over their neighbours came out 0.2 to 0.3 eV too deep in a cell of the usual size.", "At a charge of −1, it has 2 As at 1.73 to 1.79 Å, where O had 2 As at 1.77 to 1.81 Å, and lies 0.3 Å off the site. At a charge of +1, it has 2 As at 1.76 Å, where O had 2 As at 1.77 to 1.81 Å, and one O atom has moved 0.9 Å off its site. At a charge of 0 the defect has the localised hole. 27% of its orbital is on one N, with 21% in all on two As and 20% in all on two S nearby. The N's 2 bonds to As, of 1.73 to 1.79 Å, lengthen by 0.01 Å.", "These energies put the crystal 65 meV per atom above its competing phases of other formulas, so it is taken as level with them, which narrows the chemical potentials' range or fixes them.", "At a charge of +1 at least one starting structure didn't settle, or rearranged the whole cell, and is left out.", "The energy at a charge of +1 turns on whether one of its orbitals shifts with a band edge from r²SCAN to HSE06, so neither that nor its levels are settled. Whether a charge more positive than 0 is stable isn't known, since that turns on an energy that this method can't give.", "N₂ and O₂ are taken as no richer than at 1000 K and 1 bar, and all else is at 0 K. No growth is in equilibrium with so unstable a crystal. Its own atoms' chemical potentials are on average 0.07 eV higher than those that are used, and one element's may be many times that, which would shift the formation energies, but not the levels.", "Only the nearest neighbours are listed, so longer bonds may be left out. HSE06 often makes so wide a gap too narrow, by a few tenths of an eV or, in the widest, by over 2 eV, so levels may lie further from one edge or both than is given, and one just inside the true gap may be missed. The edges' error also passes into the formation energies of charged states, and of those with a shallow or localised carrier.", "With two or more holes, this defect may have a lower structure than the search found, since the atoms around it can then bond or move in more ways than were tried. So the values that this is likeliest to change aren't given, and the others are for the structures that were found.", "The remaining notes are on the crystal's structure and ground state.", "The crystal's relaxation moved far from the starting structure."]}, "run_times": {"this_property": ["Our DFT code, r²SCAN single point (16 atoms, 32 k-points): 29 s on 4 vCPUs (Intel Xeon).", "Our DFT code, HSE06 single point with band energies (16 atoms, 32 k-points, bands at 6 k-points): 2.5 min on 16 vCPUs (AMD EPYC).", "Our DFT code, r²SCAN single point with band energies (16 atoms, 70 k-points, bands at 4 k-points): 69 s on 4 vCPUs (Intel Xeon).", "Our DFT code, r²SCAN DFPT Γ-point phonons, permittivity and Born charges with their ground state (16 atoms, 40 k-points, further k-points of its own for the field's response): 53 s on 16 vCPUs (AMD EPYC).", "pydefect, finite-size charge corrections, 22 runs: 2 to 5 s each on 4 vCPUs, summing to 62 s.", "Our DFT code, r²SCAN single point, 5 runs (64 atoms, 1 k-point): from 28 s (charged cell) to 62 s (spin-polarised) on 4 vCPUs (Intel Xeon), summing to 3.3 min.", "Our DFT code, r²SCAN single point with band energies (16 atoms, 70 k-points, bands at 14 k-points): 31 s on 4 vCPUs (Intel Xeon).", "Its runs, timed or not, include those on the perfect crystal, and any on an element, but not those behind its hull of competing phases."]}}